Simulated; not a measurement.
{"film": "amorphous In–Ga oxide (In:Ga = 2:1)", "defect": "an added water molecule", "series": "Water molecules in amorphous In–Ga oxide (In:Ga = 2:1), from site to site", "method": "Plane-wave PAW DFT in our DFT code, at the one k-point (¼, ¼, ¼) and at the film's own fixed lattice. r²SCAN found the structures, with the middle of a smooth cutoff at 330 eV in the searches and then at 540 eV. HSE06, DD-PBE0 and HISS are single points at those structures, at 510 eV. DD-PBE0 has 1/ε∞ = 0.259 of exact exchange, by the film's calculated ε∞, and HISS is a double range-separated hybrid. An even number of electrons was relaxed without spin, and then tested for a lower magnetic state in r²SCAN, but not in the hybrids. \"HSE06, relaxed\" is no single point, but has each structure converged again in HSE06. At each charge DFT relaxed starting structures about the site. Where a first round of those gave a form of the wanted sort, with an even number of electrons, a learned potential proposed more. The lowest form of that sort was taken, which needn't be the lowest in the cell. Where hops were searched, it then settled, step by step, into any lower minimum that it reaches with its charge kept, either over less than 0.2 eV or, if that minimum is no hop away, by a way no higher than its lowest hop. The film wasn't annealed about it. Only the neutral molecule was searched, whole or split into two hydroxyls. For those, each H in turn was also tried on every O within 6 Å of the chosen one, so they needn't be neighbours. The first starts lay within about 3.5 Å of the chosen O, and were followed wherever they relaxed to. No dispersion correction was added, which would lower a molecule's energy in the film. Its turning and rattling are treated as harmonic vibrations, which is crude in a wide void. A formation energy counts from the free molecule at rest. The edges are from a 2×2×2 mesh through Γ. Electrons that spread over more than a quarter of the atoms are the band's, and give no value. Atoms' charges and spins, lengths and harmonic wavenumbers are r²SCAN's, the last with all but the defect's own atoms held. A free energy adds the ideal gases, those atoms' modes and an O₂'s spin states, less the chosen O's three modes for each O of the film that those atoms include or replace, and no other change in the film's vibrations or edges. To see whether the glass itself had relaxed, each of r²SCAN's forms was undone and relaxed, which can miss a gain. A form one hop away wasn't, and may include one. It's the end of a hop that was recorded, and others may end lower. In, Ga and Zn count as bonded to O, F or N within 2.65, 2.35 and 2.5 Å, and to Cl within 0.35 more. Two anions are bonded within 2.1 Å, or 2.3 with Cl. A metal's count of O leaves out an added O₂. Its bond to O is broken or made if it passes that length by 0.15 Å on both sides. Coordinates are in Å from the middle of the defect's anions, or from the O that has most of a lone hole, as are a form's distances to the chosen site and to other forms. The film's change leaves out any atom that is added or taken out, with its bonds.", "film's_making": "The film is modelled by 8 cubic, periodic and stoichiometric cells of 180 atoms, with no surface and no hydrogen of their own. A learned potential cooled each from a melt, at 10 K/ps from 1,900 to 700 K, at no pressure. r²SCAN relaxed the cells to zero pressure, though a cube keeps a shear stress of about 1 GPa, and aged them: it put a vacancy (neutral, and +2) or a proton at each O, or a hydride beside each metal atom, relaxed, undid that and relaxed again, and kept any form that was over 0.04 eV lower with no O–O or metal–metal bond. A wider search can still find lower ones. A sputtered or ALD film isn't made so, and its structure may differ.", "known_errors": "At 30 sites of ten such defects in three compositions, r²SCAN's search was repeated with up to twice the starts and other random shakes. Of their 55 forms, 51 kept their energy within 0.05 eV. The other four differed by 0.3 to 0.5 eV (20 to 35% of r²SCAN's mean gap), two each way, so a search can miss a lower form. In cells four times as large, relaxed again in r²SCAN at the lower cutoff and with no new search, 55 formation energies moved by 0.13 eV, and 39 levels by 0.12 (root mean squares; both about 9% of that gap). Those of charged added O, of two holes and of two trapped electrons moved by up to 0.5. At the same structures, 16 r²SCAN levels differed in VASP by 0.04 eV, and 47 formation energies by 0.08 (root mean squares; 3 and 6% of that gap).", "lab_check": "No energy or level of this defect in an amorphous film was compared with a measurement, so those and their trends with composition are unchecked. In crystals, the enthalpies of making Zn(OH)₂, GaOOH and In(OH)₃ from their metals' oxides and water vapour were compared with measured ones, at 298 K and with r²SCAN's harmonic modes. HSE06's were 20% off (0.14 eV for each H₂O; a root mean square), within our bar of 0.2 eV, DD-PBE0's 19%, HISS's 18% and r²SCAN's 6%. HSE06's changes between metals were off by 97% of the measured changes (0.2 eV), which misses our bar of 50%, mostly as it binds GaOOH's water too weakly. The other hybrids' were about as far off, and r²SCAN's by 25%.", "cell": {"atoms": "In48 Ga24 O108", "side_Å": 13.25, "film's_density_g/cm³": 6.44}, "site": "cell 1, site 98, an O that was chosen beside its cell's widest void", "cell's_gap_eV": {"r²SCAN": 1.44, "HSE06": 2.44, "DD-PBE0": 3.22, "HISS": 3.4, "HSE06, relaxed": 2.55}, "charges": [{"charge": "0", "starting_structures": "174", "it_is": "two hydroxyls", "its_anions": [{"atom": "O", "its_metals_(and_how_many_O_each_has)": "Ga at 1.91 Å (5 O), In at 2.25 Å (5 O)", "Bader_charge_e": -1.28}, {"atom": "O", "its_metals_(and_how_many_O_each_has)": "In at 2.09 Å (4 O), In at 2.13 Å (6 O)", "Bader_charge_e": -1.29}], "hydrogen": [{"nearest_O_Å": 1.025, "next_O_Å": 1.53, "between_those_O_Å": 2.56, "nearest_O's_metals": "In at 2.09 Å (4 O), In at 2.13 Å (6 O)", "other_H_Å": 5.839, "Bader_charge_e": 0.63}, {"nearest_O_Å": 0.975, "next_O_Å": 2.33, "between_those_O_Å": 2.99, "nearest_O's_metals": "Ga at 1.91 Å (5 O), In at 2.25 Å (5 O)", "other_H_Å": 5.839, "Bader_charge_e": 0.6}], "from_the_chosen_site_Å": 3.12, "film's_change": {"furthest_move": "O by 1.09 Å", "move_over_0.5_Å": "2 O and 1 Ga", "bonds_broken": "1 In–O and 1 Ga–O", "bonds_made": "1 In–O and 1 Ga–O"}, "atoms_within_3.5_Å_xyz": "O -0.15 -0.26 0.29; Ga -1.56 1.01 0.30; Ga 0.22 -1.71 -0.78; In 1.21 -0.30 1.83; O -0.46 2.48 0.50; O -0.86 0.71 -2.38; H -2.66 -0.95 -0.41; O 1.65 -1.43 -1.92; O -2.88 -0.02 -0.61; O 2.88 0.02 0.61; O 0.76 -2.79 0.63; H 2.76 1.03 0.44; O -2.18 0.62 2.10; O -1.28 -2.32 -1.68; Ga -1.42 -1.01 -2.95; O 0.70 1.09 3.23; In 0.91 3.26 -0.89", "its_own_atoms'_wavenumbers_cm⁻¹": [3596, 2571, 1362, 1079, 1021, 575, 536, 498, 345, 323, 239, 232], "formation_energy_eV": {"r²SCAN": -1.33, "HSE06": -0.96, "DD-PBE0": -0.99, "HISS": -1.09, "HSE06, relaxed": -0.94}, "to_add_for_a_free_energy_eV": {"against": "0.01 bar of H₂O", "100 °C": 0.83}, "lowest_form_of_the_other_sort": {"it_is": "a whole molecule", "its_anions": [{"atom": "O", "its_metals_(and_how_many_O_each_has)": "Ga at 2.01 Å (5 O)", "Bader_charge_e": -1.26}], "hydrogen": [{"nearest_O_Å": 0.982, "next_O_Å": 2.1, "between_those_O_Å": 3.08, "nearest_O's_metals": "Ga at 2.01 Å (5 O)", "other_H_Å": 1.594, "Bader_charge_e": 0.62}, {"nearest_O_Å": 1.022, "next_O_Å": 1.63, "between_those_O_Å": 2.62, "nearest_O's_metals": "Ga at 2.01 Å (5 O)", "other_H_Å": 1.594, "Bader_charge_e": 0.65}], "from_the_chosen_site_Å": 2.96, "film's_change": {"furthest_move": "O by 1.07 Å", "move_over_0.5_Å": "2 O, 1 Ga and 1 In", "bonds_broken": "1 In–O and 1 Ga–O", "bonds_made": "1 In–O and 1 Ga–O"}, "its_own_atoms'_wavenumbers_cm⁻¹": [3420, 2685, 1611, 1082, 954, 678, 387, 264, 240], "formation_energy_eV": {"r²SCAN": -0.64, "HSE06": -0.22, "DD-PBE0": -0.24, "HISS": -0.24, "HSE06, relaxed": -0.22}, "to_add_for_a_free_energy_eV": {"against": "0.01 bar of H₂O", "100 °C": 0.86}}}], "two_hydroxyls_over_the_whole_molecule_eV": {"r²SCAN": -0.68, "HSE06": -0.74, "DD-PBE0": -0.75, "HISS": -0.85, "HSE06, relaxed": -0.73}, "note_on_the_runs": "A run of rough relaxations has up to four, with the time of all and the steps of the longest.", "run_times": ["rough r²SCAN relaxations of a search, in our DFT code, 46 runs (180 to 183 atoms): 435 to 1,715 s each on 4 vCPUs (AMD EPYC, Intel Xeon).", "relaxations with a learned potential, and not DFT (183 atoms): 9 s on one shared H100.", "r²SCAN relaxation and single point, in our DFT code, 2 runs (183 atoms): 220 to 232 s each on 8 vCPUs (AMD EPYC).", "single points in HSE06, DD-PBE0, HISS, with the search for lower states, in our DFT code, 2 runs (183 atoms): 41 to 56 s each on one H100.", "HSE06 relaxation and single point, in our DFT code, 2 runs (183 atoms): 26 to 29 s each on one H100.", "r²SCAN force constants by finite differences, in our DFT code, 3 runs (180 to 183 atoms): 252 to 836 s each on 8 vCPUs (AMD EPYC).", "the molecule H₂O in each method, with its modes, in our DFT code (3 atoms): 230 s on 8 vCPUs (AMD EPYC).", "rough r²SCAN relaxations of a search, in our DFT code (180 atoms): 18 s on one H200.", "r²SCAN relaxation and single point, in our DFT code (180 atoms): 16 s on one H200.", "single points in HSE06, DD-PBE0, HISS, with the search for lower states, in our DFT code (180 atoms): 48 s on one H200.", "HSE06 relaxation and single point, in our DFT code (180 atoms): 24 s on one H200.", "single points in r²SCAN, HSE06, DD-PBE0, HISS, with the search for lower states, in our DFT code (180 atoms): 141 s on one H200.", "single points in HSE06, with the search for lower states, in our DFT code (180 atoms): 38 s on one H200."]}